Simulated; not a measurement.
{"formula": "MgCd4S5", "space_group": "I-4", "property": "electronic permittivity and Born charges", "method": {"name": "HSE06 perturbation theory, with the ions held, on the structure from r²SCAN+rVV10", "program": "dft", "known_error": "In our tests of HSE06 on 19 crystals without moments, the electronic permittivity was typically 2% from the measured one, and at worst 35% too low."}, "notes": ["Those differ slightly, which adds to the error of any difference between the runs, and can by itself fail a check.", "The indices and the reflectance, at normal incidence, hold well below the gap and above the vibrations, and the polarisability is by Clausius and Mossotti's relation. A single permittivity is a mean over directions, and the single index and the reflectance follow from the mean electronic permittivity. The principal indices are listed lowest first, and the birefringence is their spread.", "Tensors have x along a and y in the plane of a and b, and a Born tensor is that of the atom at its site's listed position, with a row for each direction of the field. An element's sites are numbered in the structure's order.", "The structure's stability wasn't tested in HSE06.", "The remaining notes are on the crystal's structure and ground state.", "The gap in r²SCAN+rVV10 is typically 20 to 30% too narrow, by our tests."], "caution": "Some of these results are doubtful; see the notes after them.", "structure": {"cell": {"a": 9.181, "c": 5.81}, "sites": [["Mg", "2a", 0, 0, 0], ["Cd", "8g", 0.1005, 0.2981, 0.5008], ["S", "2c", 0, 0.5, 0.25], ["S", "8g", 0.0966, 0.8053, 0.7585]], "relaxed_in": "r²SCAN+rVV10", "starting_structure": "a calculated one, made by putting other elements into a structure from the Materials Project or the Crystallography Open Database and relaxing it with the learned potential PET-OMat"}, "values": {"electronic_permittivity": 4.81, "refractive_index": 2.19, "principal_refractive_indices": [2.193, 2.194, 2.194], "birefringence": 0.001, "reflectance_below_the_gap": 0.14, "electronic_polarisability_Å3_per_formula_unit": 32.7, "electronic_permittivity_tensor": [[4.81, 0, 0], [0, 4.81, 0], [0, 0, 4.81]], "born_charges_e": [{"site": "Mg", "mean": 1.93, "tensor": [[1.93, -0.01, 0], [0.01, 1.93, 0], [0, 0, 1.94]]}, {"site": "Cd", "mean": 2.14, "tensor": [[2.16, -0.03, -0.12], [-0.04, 2.13, -0.02], [0.15, 0, 2.14]]}, {"site": "S1", "mean": -2.12, "tensor": [[-2.12, 0.01, 0], [-0.01, -2.12, 0], [0, 0, -2.11]]}, {"site": "S2", "mean": -2.1, "tensor": [[-2.1, -0.03, -0.01], [-0.02, -2.09, 0.05], [0.01, 0.04, -2.1]]}]}, "ground_state": {"method": "r²SCAN+rVV10", "program": "dft", "energy_above_hull_meV_per_atom": 14, "magnetic_order": "none"}, "notes_on_the_results": {"notes": ["The field's k-mesh was a little too coarse. So HSE06's response is corrected by two thirds of the change that r²SCAN shows from that mesh to a converged one, since HSE06's electronic permittivity changed by about that share in our tests. Uncorrected, the mean electronic permittivity is 4.73."]}, "run_times": {"this_property": ["HSE06 single point (10 atoms, 3×3×3 k-mesh): 10 s on 16 vCPUs (AMD EPYC).", "HSE06 DFPT permittivity and Born charges with their ground state (10 atoms, 3×3×3 k-mesh): 7.8 min on 16 vCPUs (AMD EPYC).", "r²SCAN DFPT permittivity and Born charges with their ground state (10 atoms, 3×3×3 k-mesh): 1.7 min on 4 vCPUs (AMD EPYC).", "r²SCAN DFPT permittivity and Born charges with their ground state (10 atoms, 81 k-points, further k-points of its own for the field's response): 35 s on 16 vCPUs (AMD EPYC).", "Together these used 2.4 vCPU-hours."]}}